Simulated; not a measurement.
{"formula": "Pd3TlH", "space_group": "Pm-3m", "property": "optical response and colour of a metal", "method": {"name": "r²SCAN", "program": "dft", "known_error": "In our tests on 21 metals, its reflectance near 633 nm missed the measured one by 4 percentage points in the median, but by 19 to 28 in copper, TiN and AuAl₂, and in an earlier test by 38 in VN."}, "notes": ["The spectrum is that of independent particles, without local fields or spin–orbit coupling. The free electrons' damping isn't calculated, but taken as 0.1 eV. The transitions between bands are smeared by 0.1 eV, and their lifetimes, which would smooth peaks and dips, are left out.", "A reflectance is a flat surface's at normal incidence, and the colour is that of its mirror reflection in daylight. They and ε are means over polarisations. The film is free-standing and has that mean ε, and the sunlight is AM1.5G. The sphere is far smaller than the wavelength, and a value for a range is a mean over photon energy.", "The lowest plasmon is taken as the first energy at which ε₁ rises through zero with an ε₂ under 2, or under 5 if that zero is sharp."], "values": {"unscreened_plasma_energy_of_free_electrons_eV": 2.72, "lowest_plasmon_eV": null, "interband_onset_eV": 0.71, "reflectance_percent": {"450 nm": 61, "550 nm": 69, "633 nm": 73, "650 nm": 73}, "permittivity_at_633_nm": {"ε1": -19, "ε2": 40}, "interband_ε2": {"0.5 eV": 0.04, "0.75 eV": 1.6, "1 eV": 7.3, "1.25 eV": 24, "1.5 eV": 61, "2 eV": 35, "3 eV": 11, "5 eV": 5.6}, "plasmonic_quality_−ε1/ε2_at_633_nm": 0.47, "colour_CIELAB": {"L*": 87, "a*": 0, "b*": 7, "C*": 7}, "sunlight_absorbed_by_an_opaque_piece_percent": 38, "daylight_through_a_10_nm_film_percent": 16, "absorption_of_a_small_sphere_in_water_um2_per_um3": {"400 to 700 nm": 15, "700 to 1350 nm": 1.3}, "mean_interband_ε2_from_800_to_2500_nm": 17}, "structure": {"cell": {"a": 4.091}, "sites": [["Pd", "3c", 0, 0.5, 0.5], ["Tl", "1a", 0, 0, 0], ["H", "1b", 0.5, 0.5, 0.5]], "relaxed_in": "r²SCAN", "starting_structure": "a calculated one from the Materials Project"}, "ground_state": {"method": "r²SCAN", "program": "dft", "energy_above_hull_meV_per_atom": 0, "magnetic_order": "none"}, "notes_on_the_results": {"notes": ["The mean ε₁ first rises through zero at 0.47 eV, but with an ε₂ of 6.8 that is too damped to count as a plasmon. The mean ε has no plasmon up to 24 eV.", "Up to 8 eV, the mean ε₂ of the transitions between bands has a local peak of 76 at 1.6 eV. It first reaches 1 at 0.71 eV.", "Between 0.5 and 5 eV, a small sphere of it in water absorbs with its most prominent peak at 4.16 eV, where its cross-section for each volume is 70 μm² per μm³ and ε is −1.2 + 5.4i. The sphere's plasmon needs ε₁ near −3.5 and a small ε₂."]}, "run_times": {"this_property": ["r²SCAN single point with independent-particle optics (5 atoms, 864 k-points, 37 empty bands): 1.9 min on 4 vCPUs (AMD EPYC)."]}}